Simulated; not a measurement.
{"material": "LaAlO₃/BiAl₀.₅Sc₀.₅O₃ on LaAlO₃(001)", "family": "junctions of perovskite oxides", "design": {"substrate": "LaAlO3", "face": "001", "first": "LaAlO3", "second": "BiAl0.5Sc0.5O3"}, "junction": "LaAlO₃/BiAl₀.₅Sc₀.₅O₃ on LaAlO₃(001)", "structure": "perovskite", "substrate": "LaAlO₃", "face": "(001)", "method": {"program": "dft", "version": "0.2.0 for most permittivities and relaxations of superlattices", "settings": "PAW at 520 eV. Each layer is relaxed in r²SCAN as a strained bulk crystal. Its band edges are those of a dielectric-dependent hybrid, which is PBE0 with its share of exact exchange set once to the inverse of the layer's electronic permittivity in r²SCAN. r²SCAN adds the shifts from a finer k-mesh and from spin–orbit coupling. The potentials at the atoms of an r²SCAN superlattice line up the two layers, whose middles are held while the interfaces relax, and the barriers are the mean of its two interfaces'."}, "check_against_measurements": {"summary": "The barrier for holes was compared with five measured junctions (Schafranek et al., 2011; Treske et al., 2015; Baniecki et al., 2017; Kim et al., 2019; Hoffmann et al., 2026), which are too few for a verdict. Two of the five are photoemission values that their authors think 0.3 and 0.4 eV too small, and two more junctions were left out since laboratories disagree. Its mean error was 0.58 eV in a value, more than the measured values' mean size of 0.34 eV, and 0.43 eV in a change between two junctions, which beats predicting no change (0.73 eV) only through one of the five. Two barriers calculated as 1.1 eV were measured as 0.16 and 0.30 eV, and one calculated as −0.54 eV as 0.15 eV. HSE06, which hadn't been chosen beforehand, did better on the same five, with 0.37 eV in a value and 0.16 eV in a change. The barrier for electrons did worse than predicting no change, with a mean error of 1.2 eV on six junctions, whose values were derived from valence offsets and gaps, or from tunnelling fits that their authors call underestimates (Kim et al., 2017 and 2019; Cho et al., 2021). Alloys and the gaps are unchecked.", "properties": {"barrier for holes": {"bar": "missed, with too few cases, an error in a change of 0.43 eV, against a bar of 0.35 and 0.73 for predicting no change, and an error in a value of 0.58 eV, against a bar of 0.17", "least_change_taken_as_resolved": "0.75 eV"}}, "failed": {"barrier for electrons": "an error in a change of 0.83 eV, against a bar of 0.13 and 0.27 for predicting no change"}}, "warnings": "An alloy is one small ordered cell, the interfaces are undoped, and the atoms don't vibrate. Whether a layer could be grown, or would relax its strain, separate or take another structure, is untested. Each bulk layer keeps a centre of inversion, so a ferroelectric is calculated unpolarised. The superlattice's free planes can polarise. In five junctions with a titanate, barring their moves in the plane changed the r²SCAN line-up by up to 0.05 eV. Relaxed in the DFT code's r²SCAN, eleven alloys' lattice constants lay from 0.1% below to 0.8% above the interpolated ones, so an alloy's strains can be out by that much. Two B cations in equal amounts are in rock-salt order, whose gap may be far from a random alloy's. The layers share an AO plane at one interface and a BO₂ plane at the other, and the barriers are the mean of the two. Those planes leave no charge even where the cations' valences differ, so any electron gas is left out.", "definitions": "The barrier for electrons is the second layer's conduction edge less the first's, and that for holes is the first's valence edge less the second's. Of the four methods, the last is the result, and the only one that the check against measurements speaks of. The substrate only sets the lattice in the plane. Strain is positive under tension, against a lattice that in an alloy is interpolated linearly between calculated ones.", "barriers_from_the_first_layer_into_the_second_eV": {"r²SCAN": {"electrons": -0.398, "holes": -0.688}, "HSE06": {"electrons": -0.414, "holes": -0.957}, "dielectric-dependent hybrid": {"electrons": -0.583, "holes": -1.242}, "that hybrid with spin–orbit coupling": {"electrons": -1.193, "holes": -1.21}}, "calculated_alignment": "straddling (type I)", "layers": [{"material": "LaAlO₃", "is_an_ordered_model_of_an_alloy": false, "strains_along_the_cell_vectors_in_the_plane_percent": [0.0, 0.0], "principal_strains_in_the_plane_percent": [-0.0, -0.0], "strain_along_the_growth_percent": -0.12, "mean_bonds_A": {"Al–O": 1.902}, "mean_B_O_B_angles_degrees": {"in the plane": 171.7, "across the plane": 168.6}, "electronic_permittivity_r2scan": 4.4, "share_of_exact_exchange": 0.227, "orbitals_of_the_edges_r2scan": {"valence": {"O 2p": 0.941, "La 5d": 0.051}, "conduction": {"O 2s": 0.064, "O 2p": 0.017, "La 5d": 0.891, "La 4f": 0.027}}, "gap_eV": {"r²SCAN": 4.238, "HSE06": 5.136, "dielectric-dependent hybrid": 5.679, "that hybrid with spin–orbit coupling": 5.68}, "structure_before_relaxing_A": {"symbols": ["O", "O", "O", "O", "O", "O", "O", "O", "O", "O", "O", "O", "Al", "Al", "Al", "Al", "La", "La", "La", "La"], "cell": [[5.363, 0.0, 0.0], [0.0, 5.363, 0.0], [0.0, 0.0, 7.584]], "positions": [[1.206675, 1.474825, -0.189611], [3.888175, 1.206675, 0.189611], [1.474825, 4.156325, -0.189611], [4.156325, 3.888175, 0.189611], [0.268135, 0.0, 1.896], [2.413365, 2.6815, 1.896], [1.206675, 1.474825, 3.981611], [3.888175, 1.206675, 3.602389], [1.474825, 4.156325, 3.981611], [4.156325, 3.888175, 3.602389], [-0.268135, 0.0, 5.688], [2.949635, 2.6815, 5.688], [0.0, 0.0, 0.0], [2.6815, 2.6815, 0.0], [0.0, 0.0, 3.792], [2.6815, 2.6815, 3.792], [2.6815, 0.0, 1.896], [0.0, 2.6815, 1.896], [2.6815, 0.0, 5.688], [0.0, 2.6815, 5.688]]}, "structure_after_relaxing_A": {"symbols": ["O", "O", "O", "O", "O", "O", "O", "O", "O", "O", "O", "O", "Al", "Al", "Al", "Al", "La", "La", "La", "La"], "cell": [[5.363, 0.0, 0.0], [0.0, 5.363, 0.0], [0.0, 0.0, 7.57505]], "positions": [[1.338779, 1.342792, 7.438268], [4.020279, 1.338708, 0.136782], [1.342721, 4.024292, 7.438268], [4.024221, 4.020208, 0.136782], [0.189403, 0.000193, 1.893763], [2.492097, 2.681693, 1.893763], [1.338779, 1.342792, 3.924307], [4.020279, 1.338708, 3.650743], [1.342721, 4.024292, 3.924307], [4.024221, 4.020208, 3.650743], [5.173597, -0.000193, 5.681288], [2.870903, 2.681307, 5.681288], [0.0, -0.0, 0.0], [2.6815, 2.6815, 0.0], [0.0, -0.0, 3.787525], [2.6815, 2.6815, 3.787525], [2.685952, -0.001027, 1.893763], [-0.004452, 2.680473, 1.893763], [2.677048, 0.001027, 5.681288], [0.004452, 2.682527, 5.681288]]}}, {"material": "BiAl₀.₅Sc₀.₅O₃", "is_an_ordered_model_of_an_alloy": true, "strains_along_the_cell_vectors_in_the_plane_percent": [-2.9, -2.9], "principal_strains_in_the_plane_percent": [-2.9, -2.9], "strain_along_the_growth_percent": 2.77, "mean_bonds_A": {"Al–O": 1.91, "Sc–O": 2.081}, "mean_B_O_B_angles_degrees": {"in the plane": 149.9, "across the plane": 154.0}, "electronic_permittivity_r2scan": 6.17, "share_of_exact_exchange": 0.162, "orbitals_of_the_edges_r2scan": {"valence": {"O 2s": 0.007, "O 2p": 0.814, "Sc 3d": 0.01, "Bi 6s": 0.156}, "conduction": {"O 2s": 0.131, "O 2p": 0.199, "Sc 3d": 0.05, "Bi 6s": 0.006, "Bi 6p": 0.607}}, "gap_eV": {"r²SCAN": 3.153, "HSE06": 3.764, "dielectric-dependent hybrid": 3.853, "that hybrid with spin–orbit coupling": 3.278}, "structure_before_relaxing_A": {"symbols": ["O", "O", "O", "O", "O", "O", "O", "O", "O", "O", "O", "O", "Al", "Sc", "Sc", "Al", "Bi", "Bi", "Bi", "Bi"], "cell": [[5.363, 0.0, 0.0], [0.0, 5.363, 0.0], [0.0, 0.0, 7.949997]], "positions": [[1.206675, 1.474825, -0.198742], [3.888175, 1.206675, 0.198742], [1.474825, 4.156325, -0.198742], [4.156325, 3.888175, 0.198742], [0.26816, 0.0, 1.987499], [2.41334, 2.6815, 1.987499], [1.206675, 1.474825, 4.173741], [3.888175, 1.206675, 3.776256], [1.474825, 4.156325, 4.173741], [4.156325, 3.888175, 3.776256], [-0.26816, 0.0, 5.962498], [2.94966, 2.6815, 5.962498], [0.0, 0.0, 0.0], [2.6815, 2.6815, 0.0], [0.0, 0.0, 3.974999], [2.6815, 2.6815, 3.974999], [2.6815, 0.0, 1.987499], [0.0, 2.6815, 1.987499], [2.6815, 0.0, 5.962498], [0.0, 2.6815, 5.962498]]}, "structure_after_relaxing_A": {"symbols": ["O", "O", "O", "O", "O", "O", "O", "O", "O", "O", "O", "O", "Al", "Sc", "Sc", "Al", "Bi", "Bi", "Bi", "Bi"], "cell": [[5.363, 0.0, 0.0], [0.0, 5.363, 0.0], [0.026341, 0.0, 8.027663]], "positions": [[1.009887, 1.555339, 7.71656], [3.840229, 1.034185, 0.372374], [1.549113, 4.328815, 7.655289], [4.379454, 3.807661, 0.311103], [0.46191, 0.076681, 1.928596], [2.23276, 2.758181, 2.085235], [1.171899, 1.647315, 4.386206], [3.678217, 1.126161, 3.702728], [1.711125, 4.236839, 4.324935], [4.217442, 3.715685, 3.641458], [4.927431, -0.076681, 6.099067], [3.156581, 2.604819, 5.942428], [-0.0, -0.0, 0.0], [2.6815, 2.6815, 0.0], [0.013171, -0.0, 4.013832], [2.694671, 2.6815, 4.013832], [2.733099, -0.183659, 2.052694], [-0.038428, 2.497841, 1.961138], [2.656243, 0.183659, 5.974969], [0.064769, 2.865159, 6.066526]]}}], "superlattice": {"thicknesses_A": {"BiAl₀.₅Sc₀.₅O₃": 22.1, "LaAlO₃": 24.6}, "atoms_held": [1, 3, 6, 8, 11, 14, 17, 20, 23, 26, 29, 31, 34, 36, 39, 42, 45, 48, 51, 53, 56, 59, 63, 66, 70, 73, 76, 79, 82, 85, 89, 92, 95, 98, 102, 105, 108, 111, 115, 118], "structure_before_relaxing_A": {"symbols": ["O", "O", "O", "O", "O", "O", "O", "O", "O", "O", "O", "O", "O", "O", "O", "O", "O", "O", "O", "O", "O", "O", "O", "O", "O", "O", "O", "O", "O", "O", "O", "O", "O", "Al", "Al", "Al", "Sc", "Sc", "Sc", "Sc", "Sc", "Al", "Al", "Al", "Bi", "Bi", "Bi", "Bi", "Bi", "Bi", "Bi", "Bi", "Bi", "Bi", "Bi", "O", "O", "O", "O", "O", "O", "O", "O", "O", "O", "O", "O", "O", "O", "O", "O", "O", "O", "O", "O", "O", "O", "O", "O", "O", "O", "O", "O", "O", "O", "O", "O", "O", "O", "O", "O", "O", "O", "O", "Al", "Al", "Al", "Al", "Al", "Al", "Al", "Al", "Al", "Al", "Al", "Al", "Al", "La", "La", "La", "La", "La", "La", "La", "La", "La", "La", "La", "La", "La"], "cell": [[5.363, 0.0, 0.0], [0.0, 5.363, 0.0], [0.072438, 0.0, 46.694986]], "positions": [[1.055984, 1.555339, 46.383883], [1.009887, 1.555339, 7.71656], [1.036228, 1.555339, 15.744223], [3.86657, 1.034185, 8.400037], [3.892911, 1.034185, 16.4277], [1.59521, 4.328815, 46.322612], [1.549113, 4.328815, 7.655289], [1.575454, 4.328815, 15.682952], [4.405795, 3.807661, 8.338766], [4.432136, 3.807661, 16.366429], [0.46191, 0.076681, 1.928596], [0.488251, 0.076681, 9.956259], [0.514592, 0.076681, 17.983922], [2.23276, 2.758181, 2.085235], [2.259101, 2.758181, 10.112898], [2.285442, 2.758181, 18.140561], [1.171899, 1.647315, 4.386206], [1.19824, 1.647315, 12.413869], [1.224581, 1.647315, 20.441532], [3.678217, 1.126161, 3.702728], [3.704558, 1.126161, 11.730391], [3.730899, 1.126161, 19.758054], [1.711125, 4.236839, 4.324935], [1.737466, 4.236839, 12.352598], [1.763807, 4.236839, 20.380261], [4.217442, 3.715685, 3.641458], [4.243783, 3.715685, 11.669121], [4.270124, 3.715685, 19.696784], [4.927431, 5.286319, 6.099067], [4.953772, 5.286319, 14.12673], [3.156581, 2.604819, 5.942428], [3.182922, 2.604819, 13.970091], [3.209263, 2.604819, 21.997754], [-0.0, 0.0, -0.0], [0.026341, 0.0, 8.027663], [0.052682, 0.0, 16.055326], [2.707841, 2.6815, 8.027663], [2.734182, 2.6815, 16.055326], [0.013171, 0.0, 4.013832], [0.039512, 0.0, 12.041495], [0.065853, 0.0, 20.069158], [2.694671, 2.6815, 4.013832], [2.721012, 2.6815, 12.041495], [2.747353, 2.6815, 20.069158], [2.733099, 5.179341, 2.052694], [2.75944, 5.179341, 10.080357], [2.785781, 5.179341, 18.10802], [5.324572, 2.497841, 1.961138], [5.350913, 2.497841, 9.988801], [5.377254, 2.497841, 18.016464], [2.656243, 0.183659, 5.974969], [2.682584, 0.183659, 14.002632], [0.064769, 2.865159, 6.066526], [0.09111, 2.865159, 14.094189], [0.117451, 2.865159, 22.121852], [1.411217, 1.342792, 23.833054], [1.411217, 1.342792, 31.408104], [1.411217, 1.342792, 38.983154], [4.092717, 1.338708, 24.106618], [4.092717, 1.338708, 31.681668], [4.092717, 1.338708, 39.256718], [4.020279, 1.338708, 0.136782], [1.415159, 4.024292, 23.833054], [1.415159, 4.024292, 31.408104], [1.415159, 4.024292, 38.983154], [4.096659, 4.020208, 24.106618], [4.096659, 4.020208, 31.681668], [4.096659, 4.020208, 39.256718], [4.024221, 4.020208, 0.136782], [0.261841, 0.000193, 25.863599], [0.261841, 0.000193, 33.438649], [0.261841, 0.000193, 41.013699], [2.564535, 2.681693, 25.863599], [2.564535, 2.681693, 33.438649], [2.564535, 2.681693, 41.013699], [1.411217, 1.342792, 27.894143], [1.411217, 1.342792, 35.469193], [1.411217, 1.342792, 43.044243], [4.092717, 1.338708, 27.620579], [4.092717, 1.338708, 35.195629], [4.092717, 1.338708, 42.770679], [1.415159, 4.024292, 27.894143], [1.415159, 4.024292, 35.469193], [1.415159, 4.024292, 43.044243], [4.096659, 4.020208, 27.620579], [4.096659, 4.020208, 35.195629], [4.096659, 4.020208, 42.770679], [5.246035, 5.362807, 22.076074], [5.246035, 5.362807, 29.651124], [5.246035, 5.362807, 37.226174], [5.246035, 5.362807, 44.801224], [2.943341, 2.681307, 29.651124], [2.943341, 2.681307, 37.226174], [2.943341, 2.681307, 44.801224], [0.072438, 0.0, 23.969836], [0.072438, 0.0, 31.544886], [0.072438, 0.0, 39.119936], [2.753938, 2.6815, 23.969836], [2.753938, 2.6815, 31.544886], [2.753938, 2.6815, 39.119936], [2.6815, 2.6815, -0.0], [0.072438, 0.0, 27.757361], [0.072438, 0.0, 35.332411], [0.072438, 0.0, 42.907461], [2.753938, 2.6815, 27.757361], [2.753938, 2.6815, 35.332411], [2.753938, 2.6815, 42.907461], [2.75839, 5.361973, 25.863599], [2.75839, 5.361973, 33.438649], [2.75839, 5.361973, 41.013699], [0.067986, 2.680473, 25.863599], [0.067986, 2.680473, 33.438649], [0.067986, 2.680473, 41.013699], [2.749486, 0.001027, 22.076074], [2.749486, 0.001027, 29.651124], [2.749486, 0.001027, 37.226174], [2.749486, 0.001027, 44.801224], [0.07689, 2.682527, 29.651124], [0.07689, 2.682527, 37.226174], [0.07689, 2.682527, 44.801224]]}, "structure_after_relaxing_A": {"symbols": ["O", "O", "O", "O", "O", "O", "O", "O", "O", "O", "O", "O", "O", "O", "O", "O", "O", "O", "O", "O", "O", "O", "O", "O", "O", "O", "O", "O", "O", "O", "O", "O", "O", "Al", "Al", "Al", "Sc", "Sc", "Sc", "Sc", "Sc", "Al", "Al", "Al", "Bi", "Bi", "Bi", "Bi", "Bi", "Bi", "Bi", "Bi", "Bi", "Bi", "Bi", "O", "O", "O", "O", "O", "O", "O", "O", "O", "O", "O", "O", "O", "O", "O", "O", "O", "O", "O", "O", "O", "O", "O", "O", "O", "O", "O", "O", "O", "O", "O", "O", "O", "O", "O", "O", "O", "O", "O", "Al", "Al", "Al", "Al", "Al", "Al", "Al", "Al", "Al", "Al", "Al", "Al", "Al", "La", "La", "La", "La", "La", "La", "La", "La", "La", "La", "La", "La", "La"], "cell": [[5.363, 0.0, 0.0], [0.0, 5.363, 0.0], [0.072438, 0.0, 46.694986]], "positions": [[1.308909, 1.444545, 46.536335], [1.009887, 1.555339, 7.71656], [1.031264, 1.560441, 15.74851], [3.86657, 1.034185, 8.400037], [3.894425, 1.030836, 16.430003], [1.539033, 4.109659, 46.547788], [1.549113, 4.328815, 7.655289], [1.579777, 4.330605, 15.682332], [4.405795, 3.807661, 8.338766], [4.443564, 3.798092, 16.359084], [0.367741, 0.065216, 1.94023], [0.488251, 0.076681, 9.956259], [0.511834, 0.085626, 17.962533], [2.314149, 2.763034, 2.00771], [2.259101, 2.758181, 10.112898], [2.305639, 2.723723, 18.127441], [1.162737, 1.66488, 4.340276], [1.19824, 1.647315, 12.413869], [1.198351, 1.647793, 20.418623], [3.669659, 1.102316, 3.732274], [3.704558, 1.126161, 11.730391], [3.704799, 1.09953, 19.808911], [1.740812, 4.248489, 4.224327], [1.737466, 4.236839, 12.352598], [1.749371, 4.233503, 20.269111], [4.222807, 3.699449, 3.612282], [4.243783, 3.715685, 11.669121], [4.27956, 3.668973, 19.792149], [4.930337, 5.287345, 6.09146], [4.953772, 5.286319, 14.12673], [3.149652, 2.601944, 5.931824], [3.182922, 2.604819, 13.970091], [3.092568, 2.669582, 22.030791], [0.038398, -0.025221, 0.0603], [0.026341, 0.0, 8.027663], [0.047851, -0.001594, 16.044135], [2.707841, 2.6815, 8.027663], [2.742132, 2.679373, 16.051906], [-0.001863, -0.001389, 3.998052], [0.039512, 0.0, 12.041495], [0.069879, -0.018677, 20.038772], [2.711914, 2.661454, 3.978144], [2.721012, 2.6815, 12.041495], [2.7138, 2.666769, 20.069184], [2.701378, 5.086507, 2.034772], [2.75944, 5.179341, 10.080357], [2.759845, 5.173993, 18.132183], [5.337524, 2.498127, 1.891357], [5.350913, 2.497841, 9.988801], [5.384498, 2.484194, 18.007449], [2.672338, 0.188737, 5.928347], [2.682584, 0.183659, 14.002632], [0.067979, 2.850649, 6.066051], [0.09111, 2.865159, 14.094189], [0.041579, 2.791779, 22.080576], [1.347015, 1.417449, 23.766366], [1.411217, 1.342792, 31.408104], [1.398552, 1.356791, 38.988008], [4.029911, 1.300946, 24.148846], [4.092717, 1.338708, 31.681668], [4.081021, 1.323398, 39.269406], [3.929512, 1.221818, 0.25977], [1.466445, 4.088294, 23.815864], [1.415159, 4.024292, 31.408104], [1.432279, 4.037839, 38.991719], [4.122551, 3.99172, 24.173187], [4.096659, 4.020208, 31.681668], [4.114115, 4.004579, 39.272268], [4.160344, 3.875851, 0.284435], [0.286799, 0.027084, 25.86139], [0.261841, 0.000193, 33.438649], [0.275509, 0.000138, 41.03595], [2.528217, 2.671424, 25.864014], [2.564535, 2.681693, 33.438649], [2.560909, 2.67247, 41.036768], [1.435045, 1.318219, 27.916921], [1.411217, 1.342792, 35.469193], [1.45669, 1.299645, 43.094858], [4.115527, 1.366237, 27.620818], [4.092717, 1.338708, 35.195629], [4.142465, 1.375905, 42.792047], [1.387535, 4.002277, 27.89976], [1.415159, 4.024292, 35.469193], [1.386526, 3.983821, 43.084283], [4.070905, 4.047027, 27.606721], [4.096659, 4.020208, 35.195629], [4.063188, 4.05765, 42.783708], [5.160253, 5.290852, 22.100642], [5.238417, 5.360494, 29.652217], [5.246035, 5.362807, 37.226174], [5.214878, 5.333075, 44.85811], [2.947816, 2.689916, 29.651433], [2.943341, 2.681307, 37.226174], [2.993631, 2.671276, 44.855083], [0.048152, 0.016595, 23.979012], [0.072438, 0.0, 31.544886], [0.076725, -0.000169, 39.13066], [2.759182, 2.702099, 23.96618], [2.753938, 2.6815, 31.544886], [2.754877, 2.680083, 39.130873], [2.666721, 2.640332, 0.068693], [0.07369, 0.00419, 27.760474], [0.072438, 0.0, 35.332411], [0.075602, -0.003658, 42.940074], [2.747183, 2.68116, 27.75835], [2.753938, 2.6815, 35.332411], [2.76624, 2.6794, 42.941914], [2.756542, 5.363277, 25.882626], [2.75839, 5.361973, 33.438649], [2.765281, 5.365014, 41.034642], [0.061307, 2.682503, 25.858144], [0.067986, 2.680473, 33.438649], [0.071291, 2.683242, 41.030402], [2.708646, 0.093303, 22.088672], [2.748463, -0.003955, 29.65623], [2.749486, 0.001027, 37.226174], [2.755138, 0.006289, 44.845757], [0.075192, 2.679016, 29.651828], [0.07689, 2.682527, 37.226174], [0.088938, 2.688653, 44.830022]]}}, "run_times": ["r²SCAN relaxation of a strained layer in the DFT code, 4 runs (20 atoms): 16 to 90 s each on 16 vCPUs (AMD EPYC, Intel Xeon).", "r²SCAN bands and permittivity of a strained layer in the DFT code, 2 runs (20 atoms): 68 to 120 s each on 16 vCPUs (AMD EPYC, Intel Xeon).", "r²SCAN, HSE06, dielectric-dependent hybrid and spin–orbit levels of a strained layer in the DFT code, 2 runs (20 atoms): 105 to 155 s each on 16 vCPUs (AMD EPYC, Intel Xeon).", "r²SCAN relaxation of the superlattice (120 atoms): 125 s on 16 vCPUs (AMD EPYC)."]}